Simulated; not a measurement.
{"material": "amorphous SiO₂/largely crystalline HfO₂ with an oxide layer of 75% La and 25% Tc", "family": "dipole layers between amorphous silica and largely crystalline hafnia", "design": {"dopant": "La", "codopant": "Tc", "share": 25}, "added_cations_1e14_per_cm2": {"La": 5.44, "Tc": 1.81}, "method": "Learned potentials made this structure. NEP89 quenched the two films, and PET-MAD relaxed them, and then, with every mass set to 25 u, melted the middle of the stack at 5000 K, held it at 3200 K for 4.5 ps, cooled it to 1400 K in 9 ps and then to 100 K, and relaxed it. r²SCAN at 500 eV (PAW, Γ point, dipole correction) then relaxed it for up to 12 steps, towards 0.12 eV/Å. Atoms tagged 0 stayed where the potentials put them, and those tagged 2 moved as one body. The undoped stacks' and crystalline oxides' values were calculated beforehand in the DFT code, with the same PAW files. A threshold shift is the vacuum step of a blank, which is the same stack with a layer of HfO₂, less this stack's. In trials with Tc alone, no chain of bonds joined the silica to the hafnia in 8 of 11 cells. The shift of such a cell is that of two separate faces with the oxide between them, and not of a bonded gate stack.", "check_against_measurements": "This method missed its check: for six elements, differences between mean shifts were 0.32 V off, where 0.25 was allowed and predicting no change gives 0.44. That supports a large change's direction, and not its size. The other quantities are unchecked. No measured shift was compared for Tc.", "limits": "There is no silicon channel, gate metal or fixed charge, and the layer was put at the interface by hand. The potentials have no explicit long-range electrostatics. PET-MAD's energies favour large dipoles more than r²SCAN's do, so it probably exaggerates differences between layers. The slab's free faces can set its gap. The melt's height is fixed by an assumed volume for each oxide, which the added thickness mostly repeats.", "note": "This is one small glass. Its step scatters from glass to glass by 0.6 to 1.2 V, depending on the layer, so only the mean of many is a prediction. A state's shares are as the DFT code divides it among the atoms, and another division would give other shares.", "zero_of_the_shifts": "The blank only adds HfO₂ to HfO₂, which should shift nothing, yet its vacuum step lies 0.26 ± 0.05 V from that of the stack with no layer, for an unknown cause. So the zero of these shifts is unsure by about that much, and those from the blank were mostly more negative than the measured ones.", "threshold_shift_of_all_cells_V": {"mean": -0.511, "standard_error": 0.071, "cells": 113, "mean_from_the_stack_with_no_layer": -0.247}, "r2SCAN": {"vacuum_step_hafnia_less_silica_eV": -0.046, "slab_gap_eV": 1.856, "highest_filled_state_shares": {"Si": 0.0, "O": 0.95, "Hf": 0.03, "Tc": 0.0, "La": 0.02}, "lowest_empty_state_shares": {"Si": 0.0, "O": 0.5, "Hf": 0.01, "Tc": 0.48, "La": 0.02}, "threshold_shift_V": -1.494, "largest_force_left_eV_per_angstrom": 0.063, "dopants": {"La": {"effective_coordination_number": 5.36, "oxygen_bond_angstrom": 2.421, "share_of_its_oxygens_on_Si": 0.5, "share_of_its_oxygens_on_Hf": 0.42}, "Tc": {"effective_coordination_number": 3.95, "oxygen_bond_angstrom": 1.719, "share_of_its_oxygens_on_Si": 0.0, "share_of_its_oxygens_on_Hf": 0.38}}, "Si_O_Si_bridges": 40, "oxygens_on_one_Si": 15, "O_O_bonds": 0}, "structure_from_the_learned_potentials": {"cell_angstrom": [10.5, 10.5, 31.0], "elements": "Si O Si O O O O Si Si Si O Si Si O O O O O Si O O O Si Si O O Si O O Si Si O Si O O O O O Si O O Si O O O O O Si Si O O O O Si Si O O O O O O Si Si O O O O Si O Si O O O Hf Hf O Hf Hf O Hf Hf O O O O O O O O O Hf Hf Hf O O O O O O O Hf Hf Hf Hf O O O O Hf O O O Hf O O Hf O O O O O Hf O O O O O Hf O O O O Hf O Hf Hf Hf Hf O O O O O Hf O Tc O O La O O La O La La O O O O O O O O O La Tc La O", "tags": "111110010000110110011101010101100001001110000101001011000001110010111011222111211211211111222111121211121212111112122212112122121112111112111221111111111111111111111111", "positions_angstrom": [[6.434, 6.705, 9.982], [0.186, 10.122, 12.38], [1.306, 3.573, 10.912], [0.557, 5.289, 14.005], [7.138, 0.775, 9.789], [4.228, 0.771, 6.286], [3.615, 0.023, 8.641], [10.212, 6.238, 10.441], [8.544, 1.323, 6.402], [1.654, 8.799, 6.907], [7.317, 7.693, 6.384], [6.32, 3.353, 6.438], [7.772, 4.554, 11.186], [7.672, 3.35, 10.099], [10.498, 6.438, 8.828], [4.921, 6.982, 9.345], [6.313, 5.413, 11.034], [3.289, 8.769, 6.737], [4.272, 9.977, 7.256], [6.826, 8.052, 10.742], [1.484, 6.839, 15.872], [0.091, 7.928, 13.8], [1.027, 1.058, 6.118], [6.549, 2.318, 9.488], [3.034, 5.487, 8.303], [2.656, 7.045, 13.606], [7.544, 6.204, 7.026], [10.33, 7.674, 11.21], [8.376, 9.32, 8.267], [2.315, 2.108, 14.642], [2.217, 1.043, 17.604], [3.107, 3.1, 7.413], [0.102, 6.146, 7.248], [7.594, 2.522, 5.854], [7.888, 10.376, 5.986], [0.21, 2.34, 11.367], [9.104, 5.886, 6.719], [1.35, 9.315, 8.448], [1.181, 6.783, 14.279], [9.77, 0.125, 10.147], [8.687, 5.761, 10.591], [2.081, 4.222, 7.948], [1.308, 1.248, 7.723], [0.946, 4.78, 6.94], [2.177, 1.953, 5.34], [0.782, 2.316, 14.15], [8.712, 1.345, 8.047], [6.666, 8.639, 12.293], [7.343, 9.203, 6.987], [6.665, 4.953, 6.446], [2.224, 2.136, 16.353], [1.139, 9.95, 5.86], [5.715, 9.974, 12.336], [3.663, 6.084, 9.631], [8.544, 0.18, 9.171], [5.803, 9.532, 7.378], [6.145, 2.661, 7.917], [0.892, 7.412, 6.598], [7.179, 6.339, 8.605], [8.302, 4.152, 12.634], [1.444, 3.58, 9.282], [0.331, 0.722, 11.2], [2.012, 0.276, 8.835], [4.918, 3.121, 5.602], [0.549, 5.018, 11.142], [10.025, 1.533, 5.758], [1.815, 0.586, 10.42], [9.922, 8.629, 12.502], [5.199, 2.486, 10.308], [3.613, 2.255, 6.112], [3.171, 5.915, 11.062], [8.306, 8.846, 12.652], [2.027, 9.643, 23.812], [9.033, 7.972, 24.942], [0.294, 5.535, 23.333], [8.643, 10.444, 16.751], [9.052, 2.587, 22.654], [9.846, 3.691, 13.986], [9.042, 4.546, 23.839], [3.929, 5.282, 19.604], [5.553, 7.933, 21.157], [7.284, 6.727, 25.07], [2.048, 1.517, 20.888], [7.248, 1.092, 22.478], [5.531, 1.58, 24.516], [0.133, 9.036, 21.287], [8.71, 9.808, 19.335], [5.499, 9.788, 20.02], [3.963, 3.787, 18.063], [2.351, 4.228, 20.333], [3.774, 0.244, 24.349], [7.275, 0.244, 24.36], [5.53, 7.98, 24.935], [5.966, 0.369, 15.01], [3.82, 3.568, 22.394], [4.808, 5.677, 15.362], [1.809, 6.721, 19.554], [3.786, 9.166, 25.652], [5.367, 1.739, 20.704], [9.034, 1.576, 24.532], [1.915, 7.881, 21.188], [8.956, 7.836, 21.207], [3.719, 0.197, 20.596], [3.794, 5.539, 23.332], [3.848, 6.295, 21.407], [2.033, 1.58, 24.514], [3.721, 8.846, 21.559], [2.022, 7.073, 23.135], [5.476, 6.648, 16.91], [3.839, 1.003, 22.523], [7.363, 9.017, 21.451], [4.538, 8.367, 16.363], [2.048, 2.636, 22.658], [5.544, 4.552, 23.829], [0.666, 4.332, 18.024], [0.273, 0.242, 24.359], [5.524, 7.072, 23.129], [3.783, 6.725, 25.073], [2.073, 9.583, 19.831], [0.279, 9.162, 25.66], [3.711, 6.265, 17.82], [7.188, 0.48, 20.465], [7.273, 9.165, 25.66], [6.935, 5.387, 17.578], [2.043, 4.55, 23.83], [0.284, 6.721, 25.079], [7.316, 3.598, 22.283], [7.299, 5.536, 23.332], [0.268, 3.678, 22.075], [9.112, 1.5, 20.685], [3.083, 0.852, 13.955], [5.532, 9.645, 23.8], [5.28, 2.528, 18.825], [0.188, 6.353, 21.436], [7.409, 5.516, 19.468], [0.41, 0.472, 20.468], [5.56, 2.645, 22.748], [2.03, 7.975, 24.94], [5.588, 6.893, 19.444], [7.287, 6.331, 21.44], [0.253, 1.114, 22.544], [9.036, 7.069, 23.134], [9.027, 9.639, 23.814], [0.6, 4.948, 19.901], [7.084, 1.654, 18.709], [6.571, 1.923, 14.658], [0.797, 1.204, 18.474], [5.702, 4.23, 19.894], [2.272, 8.164, 17.615], [5.842, 7.602, 13.235], [2.279, 10.187, 16.773], [9.302, 2.812, 17.799], [7.256, 8.165, 17.179], [2.456, 4.634, 16.473], [4.145, 8.999, 14.324], [10.117, 8.284, 17.33], [9.302, 3.743, 15.785], [6.458, 2.827, 16.098], [8.685, 7.139, 19.377], [2.66, 3.249, 11.676], [5.646, 2.677, 13.377], [9.041, 4.316, 19.656], [3.599, 1.159, 18.592], [3.121, 3.518, 14.459], [4.257, 5.237, 13.178], [8.646, 9.038, 17.703], [4.14, 1.29, 11.775], [8.212, 1.842, 14.164]]}, "structure_after_r2SCAN": {"cell_angstrom": [10.5, 10.5, 31.0], "elements": "Si O Si O O O O Si Si Si O Si Si O O O O O Si O O O Si Si O O Si O O Si Si O Si O O O O O Si O O Si O O O O O Si Si O O O O Si Si O O O O O O Si Si O O O O Si O Si O O O Hf Hf O Hf Hf O Hf Hf O O O O O O O O O Hf Hf Hf O O O O O O O Hf Hf Hf Hf O O O O Hf O O O Hf O O Hf O O O O O Hf O O O O O Hf O O O O Hf O Hf Hf Hf Hf O O O O O Hf O Tc O O La O O La O La La O O O O O O O O O La Tc La O", "tags": "111110010000110110011101010101100001001110000101001011000001110010111011222111211211211111222111121211121212111112122212112122121112111112111221111111111111111111111111", "positions_angstrom": [[6.403, 6.742, 9.952], [0.118, 10.174, 12.363], [1.262, 3.6, 10.876], [0.43, 5.41, 13.929], [7.163, 0.812, 9.805], [4.228, 0.771, 6.286], [3.615, 0.023, 8.641], [10.19, 6.28, 10.443], [8.544, 1.323, 6.402], [1.654, 8.799, 6.907], [7.317, 7.693, 6.384], [6.32, 3.353, 6.438], [7.736, 4.593, 11.142], [7.728, 3.421, 10.013], [10.498, 6.438, 8.828], [4.902, 7.008, 9.29], [6.275, 5.44, 10.982], [3.289, 8.769, 6.737], [4.272, 9.977, 7.256], [6.762, 8.105, 10.691], [1.406, 6.926, 15.81], [-0.038, 8.014, 13.795], [1.027, 1.058, 6.118], [6.592, 2.36, 9.488], [3.034, 5.487, 8.303], [2.533, 7.164, 13.531], [7.544, 6.204, 7.026], [10.297, 7.726, 11.196], [8.376, 9.32, 8.267], [2.189, 2.246, 14.517], [2.188, 1.112, 17.43], [3.107, 3.1, 7.413], [0.102, 6.146, 7.248], [7.594, 2.522, 5.854], [7.888, 10.376, 5.986], [0.18, 2.362, 11.299], [9.104, 5.886, 6.719], [1.35, 9.315, 8.448], [1.078, 6.883, 14.227], [9.802, 0.12, 10.095], [8.661, 5.825, 10.626], [2.081, 4.222, 7.948], [1.308, 1.248, 7.723], [0.946, 4.78, 6.94], [2.177, 1.953, 5.34], [0.634, 2.434, 14.076], [8.712, 1.345, 8.047], [6.581, 8.696, 12.241], [7.343, 9.203, 6.987], [6.665, 4.953, 6.446], [2.161, 2.238, 16.213], [1.139, 9.95, 5.86], [5.635, 10.028, 12.269], [3.632, 6.146, 9.609], [8.544, 0.18, 9.171], [5.803, 9.532, 7.378], [6.145, 2.661, 7.917], [0.892, 7.412, 6.598], [7.179, 6.339, 8.605], [8.179, 4.142, 12.603], [1.395, 3.585, 9.247], [0.315, 0.75, 11.176], [2.012, 0.276, 8.835], [4.918, 3.121, 5.602], [0.517, 5.042, 11.118], [10.025, 1.533, 5.758], [1.81, 0.59, 10.416], [9.837, 8.69, 12.472], [5.276, 2.586, 10.346], [3.613, 2.255, 6.112], [3.099, 6.045, 11.028], [8.22, 8.913, 12.59], [1.982, 9.802, 23.646], [8.988, 8.131, 24.776], [0.249, 5.694, 23.168], [8.558, 10.505, 16.602], [8.998, 2.742, 22.495], [9.725, 3.838, 13.985], [8.997, 4.705, 23.674], [3.87, 5.354, 19.51], [5.509, 8.065, 20.984], [7.238, 6.886, 24.904], [2.027, 1.656, 20.721], [7.209, 1.252, 22.306], [5.486, 1.739, 24.351], [0.074, 9.184, 21.134], [8.621, 9.88, 19.174], [5.467, 9.897, 19.854], [3.777, 3.854, 18.055], [2.252, 4.402, 20.321], [3.729, 0.403, 24.183], [7.23, 0.403, 24.195], [5.485, 8.139, 24.77], [5.786, 0.344, 14.972], [3.79, 3.727, 22.23], [4.705, 5.779, 15.307], [1.728, 6.861, 19.43], [3.74, 9.325, 25.486], [5.329, 1.855, 20.486], [8.988, 1.735, 24.366], [1.858, 8.038, 21.039], [8.901, 7.974, 21.035], [3.701, 0.338, 20.431], [3.749, 5.698, 23.166], [3.836, 6.452, 21.249], [1.987, 1.739, 24.348], [3.678, 8.992, 21.395], [1.977, 7.232, 22.97], [5.422, 6.758, 16.856], [3.825, 1.162, 22.354], [7.317, 9.154, 21.307], [4.48, 8.468, 16.295], [2.008, 2.808, 22.473], [5.499, 4.712, 23.663], [0.648, 4.398, 17.953], [0.228, 0.401, 24.194], [5.479, 7.231, 22.964], [3.738, 6.884, 24.907], [2.031, 9.712, 19.675], [0.234, 9.321, 25.495], [3.645, 6.353, 17.741], [7.138, 0.616, 20.304], [7.228, 9.324, 25.495], [6.873, 5.454, 17.429], [1.998, 4.709, 23.665], [0.239, 6.88, 24.913], [7.27, 3.758, 22.12], [7.253, 5.695, 23.166], [0.201, 3.836, 21.915], [9.098, 1.617, 20.493], [2.956, 0.994, 13.816], [5.487, 9.804, 23.634], [5.256, 2.646, 18.577], [0.114, 6.52, 21.29], [7.363, 5.627, 19.311], [0.396, 0.602, 20.33], [5.516, 2.791, 22.578], [1.984, 8.134, 24.775], [5.562, 7.012, 19.258], [7.241, 6.477, 21.265], [0.218, 1.279, 22.382], [8.991, 7.228, 22.968], [8.982, 9.798, 23.649], [0.521, 5.093, 19.791], [7.105, 1.759, 18.569], [6.284, 1.96, 14.838], [0.775, 1.267, 18.307], [5.665, 4.332, 19.71], [2.2, 8.273, 17.52], [5.743, 7.653, 13.161], [2.247, 10.273, 16.558], [9.292, 2.856, 17.764], [7.24, 8.196, 16.996], [2.392, 4.738, 16.399], [3.999, 9.078, 14.289], [10.107, 8.412, 17.213], [9.211, 3.911, 15.774], [5.886, 2.741, 16.335], [8.658, 7.248, 19.196], [2.641, 3.288, 11.589], [5.486, 2.734, 13.5], [8.979, 4.427, 19.54], [3.573, 1.223, 18.389], [2.974, 3.664, 14.326], [4.211, 5.361, 13.146], [8.6, 9.103, 17.554], [4.118, 1.356, 11.728], [7.953, 2.001, 14.517]]}, "run_times": ["melt and quench of 2 cells with the learned potential PET-MAD, 64 runs (168 atoms): 2,134 to 11,784 s each on 4 vCPUs (AMD EPYC, Intel Xeon).", "r²SCAN relaxation, 128 runs (168 atoms): 155 to 1,141 s each on 16 vCPUs (AMD EPYC, Intel Xeon).", "HSE06 single point, 4 runs (168 atoms): 984 to 2,833 s each on 16 vCPUs (AMD EPYC, Intel Xeon)."]}